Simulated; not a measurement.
{"formula": "Fe2RuGa", "space_group": "F-43m", "property": "Mössbauer parameters", "of": {"nucleus": "99Ru"}, "method": {"name": "r²SCAN", "program": "our DFT code", "known_error": "In our tests its isomer shifts missed 11 measured ones by 0.06 mm/s on average, of a range of 1.9."}, "notes": ["The parameters are for atoms at rest. Velocities are for the γ ray of 89.4 keV.", "The hyperfine field rests on the calculated magnetic order, leaves out its orbital and dipolar parts, which can be as large, and isn't given as a value. In our tests on two oxides, with parallel spins, it was 0.9 and 2.9 times the measured one.", "The isomer shift is against Ru metal, from the density at the nucleus by a straight line that is fitted to the measured shifts of 11 sites. Four of those are complex ions, which we calculated in salts of our own choice.", "The remaining notes are on the crystal's structure and ground state.", "r²SCAN puts the magnetic metals Cr, Fe and Co too low in energy beside many of their compounds, so one that has been made can seem unstable, most of all where that element is among its competing phases.", "r²SCAN can give a metal moments that are too large, or that the real one lacks, and can choose the wrong order."], "values": {"sites": {"Ru": {"isomer_shift_mm_per_s": -0.36, "quadrupole_coupling_mm_per_s": 0, "contact_hyperfine_field_T": null}}}, "structure": {"cell": {"a": 5.893}, "sites": [["Fe", "4a", 0, 0, 0], ["Fe", "4c", 0.25, 0.25, 0.25], ["Ru", "4b", 0.5, 0.5, 0.5], ["Ga", "4d", 0.75, 0.75, 0.75]], "relaxed_in": "r²SCAN", "starting_structure": "a calculated one from the Open Quantum Materials Database"}, "ground_state": {"method": "r²SCAN", "program": "our DFT code", "energy_above_hull_meV_per_atom": 43, "magnetic_order": "ferromagnetic"}, "repeats": [{"of": "a Mössbauer calculation", "report": ["Where the record gives no value, any figure that this repeat has for it isn't a value either.", "Mössbauer parameters of ⁹⁹Ru, by VASP in r²SCAN, for the crystal at rest. Every atom is held where it was in our DFT code's calculation of the quadrupole splitting.", "Ru: no quadrupole splitting.", "By ABINIT in r²SCAN, with every atom held where it was in our DFT code's calculation, the isomer shift of ⁹⁹Ru is −0.36 mm/s at Ru. ABINIT freezes the core electrons, so it has a straight-line calibration of its own, which misses 11 measured sites by 0.06 mm/s on average.", "ABINIT's shift is for our DFT code's structure, and comes from a line of its own, fitted to nearly the same measured crystals. The number of sites follows from the structure, which the repeat holds, so it isn't checked."]}], "notes_on_the_results": {"notes": ["At Ru the calculation gives a contact hyperfine field of −62.4 T, counted as positive along the crystal's net spin moment.", "By Löwdin's projections, Ru's d orbitals hold 7.58 electrons. These counts move charge from anions to cations, so they compare only between sites with like neighbours, and to about 0.03 electron."]}, "run_times": {"this_property": ["Our DFT code, r²SCAN single point with electric field gradients (4 atoms, 27×27×27 k-mesh, spin-polarised): 55 s on 16 vCPUs (AMD EPYC).", "Our DFT code, r²SCAN single point with electric field gradients (4 atoms, 20×20×20 k-mesh, spin-polarised): 73 s on 4 vCPUs (AMD EPYC).", "Our DFT code, r²SCAN single point (4 atoms, 16×16×16 k-mesh, spin-polarised): 50 s on 4 vCPUs (AMD EPYC).", "Together these used 23 vCPU-minutes."]}}